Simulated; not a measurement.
{"formula": "BaSrAuBi", "space_group": "F-43m", "property": "refractive index and optical absorption", "method": {"name": "r²SCAN with spin–orbit coupling, by independent particles, with the shift that would give HSE06's gap without the coupling, and without excitons, local fields or phonons", "program": "dft", "known_error": "In our tests it missed 15 measured gaps of compounds of Tl, Pb or Bi by 0.4 eV on average, mostly too low, and eight refractive indices were 4% too high."}, "notes": ["Each transition is smeared by 0.1 eV, which limits how well an onset is placed.", "The remaining notes are on the crystal's structure and ground state.", "Without spin–orbit coupling, the gap in r²SCAN+rVV10 of a compound of Pb, Bi or Po can be far wider than the real one, as it is in PbTe and Bi₂Te₃.", "With spin–orbit coupling a gap in r²SCAN+rVV10 is usually too narrow, so it needn't be nearer the real one than the gap without."], "caution": "Some of these results are doubtful; see the notes after them.", "values": {"refractive_index_at_long_wavelengths": 4.67, "electronic_permittivity": 21.8, "refractive_index_at_589_nm": 3.33, "abbe_number": null, "onset_of_direct_absorption_at_1_per_μm_eV": 0.81, "onset_above_band_gap_eV": 0.28, "onset_of_direct_absorption_at_10_per_μm_eV": 0.97, "direct_absorption_at_589_nm_per_μm": 59, "efficiency_of_an_ideal_solar_cell_0.5_μm_thick_by_direct_absorption_percent": 13.0}, "structure": {"cell": {"a": 8.105}, "sites": [["Ba", "4a", 0, 0, 0], ["Sr", "4b", 0.5, 0.5, 0.5], ["Au", "4c", 0.25, 0.25, 0.25], ["Bi", "4d", 0.75, 0.75, 0.75]], "relaxed_in": "r²SCAN+rVV10", "starting_structure": "a calculated one from the Alexandria database"}, "ground_state": {"method": "r²SCAN+rVV10", "program": "dft", "energy_above_hull_meV_per_atom": 44, "magnetic_order": "none"}, "notes_on_the_results": {"notes": ["Every transition is moved up by 0.08 eV, which without the coupling would make the least direct gap 1.16 eV, as in HSE06. The coupling narrows r²SCAN's least direct gap by 0.35 eV, to 0.74 eV, which the shift makes 0.81 eV. It narrows r²SCAN's band gap by 0.17 eV, and the same change turns the 0.70 eV in HSE06 into 0.53 eV.", "Up to 8 eV, the mean ε₂, smoothed, has peaks of 36 at 1.2 eV and 7.2 at 5.2 eV.", "Light of 589 nm lies above the direct gap, so the index there is the real part of a complex one, which we haven't tested and which can change fast with the wavelength. The index doesn't rise from 656 nm to 486, where it is 3.22 and 2.62, so it has no Abbe number.", "Sunlight (AM1.5G) offers 65.7 mA/cm² above the band gap of 0.53 eV, of which a film 500 nm thick on a mirror, with no reflection at its front, absorbs 53.3 by direct transitions. With only the radiative loss of a perfect absorber with that gap, a film's efficiency would be 13.0%.", "Without the coupling, by the same functional and shift, absorption would reach 1 per μm at 1.16 eV, which is 0.46 eV above its band gap of 0.70 eV; at 589 nm the absorption would be 33 per μm and the index 3.58; a film's efficiency would be 16.1%."]}, "run_times": {"this_property": ["r²SCAN single point, 2 runs (4 atoms): 5 s (4×4×4 k-mesh) and 6 s (7×7×7 k-mesh) on 4 vCPUs (AMD EPYC).", "r²SCAN single point with band energies, 5 runs (4 atoms, 6×6×6 k-mesh): from 8 s (bands at 20 k-points) to 11 s (bands at 44 k-points) on 4 vCPUs (AMD EPYC), summing to 50 s.", "HSE06 single point with band energies (4 atoms, 5×5×5 k-mesh, bands at 5 k-points): 20 s on 16 vCPUs (AMD EPYC).", "r²SCAN+SOC single point with band energies (4 atoms, 5×5×5 k-mesh, with a search for the band edges over many further k-points): 17 s on 16 vCPUs (AMD EPYC).", "r²SCAN+SOC ground state and band symmetries (4 atoms, 6×6×6 k-mesh): 13 s on 16 vCPUs (AMD EPYC).", "r²SCAN+SOC single point with independent-particle optics (4 atoms, 6×6×6 k-mesh, 30×30×30 k-mesh for the optics, 68 empty bands): 14 min on 16 vCPUs (AMD EPYC).", "r²SCAN single point with independent-particle optics (4 atoms, 6×6×6 k-mesh, 30×30×30 k-mesh for the optics, 34 empty bands): 1.8 min on 16 vCPUs (AMD EPYC).", "r²SCAN single point with independent-particle optics (4 atoms, 6×6×6 k-mesh, 34 empty bands): 89 s on 4 vCPUs (AMD EPYC).", "Together these used 4.5 vCPU-hours."]}}